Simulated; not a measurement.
{"formula": "GdB6", "space_group": "Pm-3m", "property": "relaxed structure and ground state", "method": {"name": "r²SCAN+D3", "program": "dft", "in_general": "The crystal is relaxed with density functional theory in a plane-wave PAW code, using r²SCAN+D3, with spin. That is r²SCAN, a meta-GGA functional, with the D3(BJ) correction for dispersion forces. DFT starts from a learned potential's guess (PET-MAD or PET-OMat) where that lies near the starting structure, and from the starting structure too where the guess goes far. A few collinear magnetic orders are tried wherever a moment survives, and the relaxation keeps the starting symmetry unless such an order lowers it. All this is at 0 K, for perfectly ordered crystals, without zero-point energy, spin–orbit coupling or a Hubbard U. D3 adds an attraction between pairs of atoms, whose strength goes by their elements and their numbers of neighbours. It is used with Becke–Johnson damping and without its three-body term. D4 has one, but its pair terms differ too, since they depend on charges and have other fitted numbers. In the binding between layers, chains or molecules, that difference outweighed the triples in about half of 38 crystals that we compared. For some elements the pairs' strength can change abruptly with the number of neighbours, which put steps of up to 75 meV per atom in the energies of their measured crystals as we scaled the cells. Such steps turned up with Cr, Mn, Fe, Co, Ni, Ge, Mo, Tc, Ru, Pd, In, Sn, W, Re, Tl and Pb, though seldom with some of them."}, "values": {"volume_Å3_per_atom": 9.73, "density_g_per_cm3": 5.41, "formation_energy_eV_per_atom": -0.504, "band_gap_eV": 0.0, "magnetic_order": "antiferromagnetic", "net_spin_moment_μB_per_formula_unit": 0.0, "largest_atomic_spin_moment_μB": 6.97}, "structure": {"cell": {"a": 4.084}, "sites": [["Gd", "1a", 0, 0, 0], ["B", "6f", 0.1989, 0.5, 0.5]], "relaxed_in": "r²SCAN+D3", "starting_structure": "a measured one from the Crystallography Open Database", "before_relaxation": {"space_group": "Pm-3m", "cell": {"a": 4.112}, "sites": [["Gd", "1a", 0, 0, 0], ["B", "6f", 0.207, 0.5, 0.5]]}}, "measured": ["Measured at an unlisted temperature: a = 4.112 Å (Comptes Rendus Hebdomadaires des Seances de l'Academie des Sciences 234, 2621, 1952; COD 1009053). The relaxed volume is 2.0% smaller. In the measured cell, the relaxed fractional coordinates put every atom within 0.04 Å of its measured place."], "notes_on_the_results": {"notes": ["Relaxed GdB₆: space group Pm-3m, 7 atoms in the primitive cell, 9.73 Å³ per atom, 5.41 g/cm³", "Neighbours: Gd has 24 B at 3.00 Å. B has 5 B (1 at 1.62 and 4 at 1.74 Å) and 4 Gd at 3.00 Å.", "Formation energy: −0.504 eV per atom, from ferromagnetic hcp Gd (space group P6_3/mmc) and α-rhombohedral B (space group R-3m).", "Magnetism: antiferromagnetic, with no net moment. Spins are opposed in 2/3 of the Gd–Gd pairs at 4.08 Å and in 2/3 at 5.78 Å. The spins form alternating (110) layers, 2.9 Å apart. The moments within atomic spheres, whose radii are about 0.4 of each atom's shortest bond and so grow with it, are Gd ±6.97 μB.", "This is the lowest state found from four collinear starts. On the structure relaxed from parallel spins, rougher runs with fewer k-points give the states these energies in meV per Gd, by the share of Gd–Gd pairs that are opposed: this order (2/3 at 4.08 Å), −14.9; all at 4.08 Å, −0.2; parallel, 0; 1/3 at 4.08 Å, +2.4. With the full k-points, and relaxed only where that promised a gain, this state lies 14.5 meV per Gd below parallel spins. This order promised next to none, so its structure is the one to which the parallel start relaxed.", "Band gap (r²SCAN+D3): none, so it is a metal. The density of states at the Fermi level, averaged over about 0.1 eV, is 0.15 per eV per atom."]}, "run_times": {"this_calculation": ["r²SCAN+D3 single point, 7 runs (spin-polarised): from 6 s (7 atoms, 128 k-points) to 30 s (7 atoms, 1,372 k-points) on 4 vCPUs, summing to 1.8 min.", "r²SCAN+D3 single point (14 atoms, 686 k-points, spin-polarised): 22 s on 16 vCPUs (Intel Xeon).", "r²SCAN+D3 relaxation (7 atoms, 9×9×9 k-mesh, spin-polarised, 4 steps): 42 s on 4 vCPUs (Intel Xeon).", "r²SCAN+D3 single point with band energies (14 atoms, 686 k-points, bands at 163 k-points, spin-polarised): 25 s on 16 vCPUs (Intel Xeon).", "s-dftd3, D3 dispersion energies at several volumes (7 atoms): 1 s on 4 vCPUs (AMD EPYC).", "Together these used 22 vCPU-minutes."]}}